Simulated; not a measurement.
{"formula": "LaCoGe3", "space_group": "I4mm", "property": "relaxed structure and ground state", "method": {"name": "rVV10", "program": "VASP 6.6.1", "in_general": "The crystal is relaxed with density functional theory in VASP, a plane-wave PAW code, using rVV10, a nonlocal van der Waals functional, with spin. DFT starts from a learned potential's guess (PET-MAD or PET-OMat) where that lies near the starting structure, and from the starting structure too where the guess goes far. A few collinear magnetic orders are tried wherever a moment survives, and the relaxation keeps the starting symmetry unless such an order lowers it. All this is at 0 K, for perfectly ordered crystals, without zero-point energy, spin–orbit coupling or a Hubbard U. VASP gives the energies, forces and stresses, and our own optimiser moves the atoms and the cell, with the stress corrected for the finite cutoff."}, "structure": {"cell": {"a": 4.417, "c": 10.019}, "sites": [["La", "2a", 0, 0, 0], ["Co", "2a", 0, 0, 0.3334], ["Ge", "2a", 0, 0, 0.5652], ["Ge", "4b", 0, 0.5, 0.2419]], "relaxed_in": "rVV10", "starting_structure": "a measured one from the Crystallography Open Database", "before_relaxation": {"space_group": "I4mm", "cell": {"a": 4.35, "c": 9.868}, "sites": [["La", "2a", 0, 0, 0], ["Co", "2a", 0, 0, 0.3361], ["Ge", "2a", 0, 0, 0.5659], ["Ge", "4b", 0, 0.5, 0.2353]]}}, "values": {"volume_Å3_per_atom": 19.54, "density_g_per_cm3": 7.06, "formation_energy_eV_per_atom": -0.551, "band_gap_eV": 0.0, "magnetic_order": "none"}, "measured": ["Measured at an unlisted temperature: a = 4.350 Å and c = 9.868 Å (Pecharsky et al., Physical Review B 47, 11839, 1993; COD 1527923). The relaxed volume is 4.7% larger. In the measured cell, the relaxed fractional coordinates put every atom within 0.05 Å of its measured place."], "notes_on_the_results": {"notes": ["Relaxed LaCoGe₃: space group I4mm, 5 atoms in the primitive cell, 19.54 Å³ per atom, 7.06 g/cm³", "Neighbours: La has 12 Ge (4 at 3.19, 4 at 3.28 and 4 at 3.40 Å) and 5 Co (1 at 3.34 and 4 at 3.54 Å). Co has 5 Ge (1 at 2.32 and 4 at 2.39 Å) and 5 La (1 at 3.34 and 4 at 3.54 Å). Ge1 has 1 Co at 2.32 Å, 4 Ge at 2.83 Å and 4 La at 3.19 Å. Ge2 has 2 Co at 2.39 Å (135° apart), 6 Ge (2 at 2.83 and 4 at 3.12 Å) and 4 La (2 at 3.28 and 2 at 3.40 Å).", "Formation energy: −0.551 eV per atom, from double hcp La (space group P6_3/mmc), ferromagnetic hcp Co (space group P6_3/mmc) and Ge (space group Fd-3m).", "Magnetism: no moments. No lower state came from starting with parallel or opposed spins.", "Band gap (rVV10): none, so it is a metal. The density of states at the Fermi level, averaged over about 0.1 eV, is 0.41 per eV per atom."]}, "run_times": {"this_calculation": ["VASP, rVV10 single point, 10 runs: from 29 s (5 atoms, 245 k-points, light settings) to 3.1 min (10 atoms, 128 k-points, spin-polarised, light settings) on 16 vCPUs (AMD EPYC), summing to 14 min.", "The learned potential PET-OMat, finite-difference Hessian to precondition DFT's relaxation (5 atoms): 7 s on 4 vCPUs (Intel Xeon).", "VASP, rVV10 relaxation (5 atoms, 200 k-points, 4 steps): 19 min on 16 vCPUs (Intel Xeon).", "VASP, rVV10 single point with band energies (5 atoms, 512 k-points, bands at 114 k-points): 4.2 min on 16 vCPUs (Intel Xeon).", "Together these used 10 vCPU-hours."]}}